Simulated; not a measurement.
{"formula": "Zr2RuPdSb2", "space_group": "I-42d", "property": "Raman spectrum", "method": {"name": "harmonic modes at Γ, from force constants, Born charges and Raman tensors by perturbation theory in r²SCAN, with Placzek's formula for a powder's areas at 532 nm and 300 K, off resonance", "program": "The DFT code, with our own scripts for the modes, their symmetries and their areas", "known_error": "In our tests on 40 insulators, half of 110 measured Raman lines were met within 1.4%, and nine in ten within 7%; the line of largest area was the one that is measured strongest in 8 of 10 crystals (whose spectra we took from memory), and no efficiency was set against a measured one."}, "notes": ["Strongest means of largest area. Widths aren't calculated, and a narrow line may stand taller.", "Only a few kinds of bond are examined in naming a mode's motion, so it may also stretch others.", "Stability away from Γ wasn't calculated.", "The values leave out spin–orbit coupling."], "caution": "Some of these results are doubtful; see the notes after them.", "values": {"lines_allowed_by_symmetry": 20, "strongest_line_cm-1": 193, "strongest_line_percent_of_area": 18, "strongest_line_efficiency_1e-9_per_cm_per_sr": 2000, "total_efficiency_1e-9_per_cm_per_sr": 11000, "lines": [{"frequency_cm-1": 115, "symmetry": "E", "area_percent_of_strongest": 2, "kinetic_energy_and_motion": "Sb 64%"}, {"frequency_cm-1": 115, "symmetry": "B2", "area_percent_of_strongest": 62, "kinetic_energy_and_motion": "Sb 63%, Zr 16%"}, {"frequency_cm-1": 116, "symmetry": "A1", "area_percent_of_strongest": 4, "kinetic_energy_and_motion": "Sb 67%, Zr 33%"}, {"frequency_cm-1": 119, "symmetry": "B1", "area_percent_of_strongest": 14, "kinetic_energy_and_motion": "Sb 65%"}, {"frequency_cm-1": 132, "symmetry": "E", "area_percent_of_strongest": 5, "kinetic_energy_and_motion": "Sb 55%, Pd 32%"}, {"frequency_cm-1": 137, "symmetry": "B1", "area_percent_of_strongest": 5, "kinetic_energy_and_motion": "Pd 53%, Zr 38%"}, {"frequency_cm-1": 139, "symmetry": "B2", "area_percent_of_strongest": 3, "kinetic_energy_and_motion": "Pd 44%, Zr 39%"}, {"frequency_cm-1": 142, "symmetry": "E", "area_percent_of_strongest": "<1", "kinetic_energy_and_motion": "Pd 50%, Zr 25%, Sb 16%; stretches Pd–Sb"}, {"frequency_cm-1": 164, "symmetry": "E", "area_percent_of_strongest": 13, "kinetic_energy_and_motion": "Pd 35%, Ru 30%, Zr 21%; stretches Pd–Sb"}, {"frequency_cm-1": 175, "symmetry": "E", "area_percent_of_strongest": 6, "kinetic_energy_and_motion": "Zr 36%, Ru 36%, Sb 22%; stretches Ru–Sb"}, {"frequency_cm-1": 181, "symmetry": "B2", "area_percent_of_strongest": 20, "kinetic_energy_and_motion": "Sb 59%, Zr 28%; stretches Ru–Sb"}, {"frequency_cm-1": 183, "symmetry": "E", "area_percent_of_strongest": 54, "kinetic_energy_and_motion": "Zr 65%, Sb 31%"}, {"frequency_cm-1": 193, "symmetry": "E", "area_percent_of_strongest": 100, "kinetic_energy_and_motion": "Pd 29%, Ru 25%, Zr 24%"}, {"frequency_cm-1": 198, "symmetry": "B1", "area_percent_of_strongest": 2, "kinetic_energy_and_motion": "Ru 49%, Pd 30%, Zr 16%"}, {"frequency_cm-1": 204, "symmetry": "B2", "area_percent_of_strongest": 83, "kinetic_energy_and_motion": "Zr 44%, Ru 41%"}, {"frequency_cm-1": 210, "symmetry": "E", "area_percent_of_strongest": 61, "kinetic_energy_and_motion": "Zr 49%, Sb 24%"}, {"frequency_cm-1": 213, "symmetry": "B2", "area_percent_of_strongest": 9, "kinetic_energy_and_motion": "Zr 45%, Sb 34%, Pd 15%"}, {"frequency_cm-1": 217, "symmetry": "E", "area_percent_of_strongest": 90, "kinetic_energy_and_motion": "Ru 55%, Zr 31%; stretches Ru–Sb"}, {"frequency_cm-1": 217, "symmetry": "B1", "area_percent_of_strongest": 8, "kinetic_energy_and_motion": "Ru 38%, Zr 33%, Sb 28%; stretches Ru–Sb"}, {"frequency_cm-1": 223, "symmetry": "A1", "area_percent_of_strongest": 2, "kinetic_energy_and_motion": "Zr 67%, Sb 33%"}], "optical_modes_by_where_symmetry_allows_them": {"Raman": "2A1 + 4B1", "Raman and infrared": "5B2 + 9E", "neither Raman nor infrared": "4A2"}, "mean_electronic_permittivity": 16.6}, "structure": {"cell": {"a": 6.336, "c": 12.638}, "sites": [["Zr", "8d", 0.2443, 0.25, 0.125], ["Ru", "4a", 0, 0, 0], ["Pd", "4b", 0, 0, 0.5], ["Sb", "8d", 0.7559, 0.25, 0.125]], "relaxed_in": "r²SCAN", "starting_structure": "a calculated one from the Open Quantum Materials Database"}, "ground_state": {"method": "r²SCAN", "program": "dft", "energy_above_hull_meV_per_atom": 0, "magnetic_order": "none"}, "notes_on_the_results": {"notes": ["The line at 217 cm⁻¹ is 90% as strong as the strongest, so a small error could make them change places.", "With a least direct gap of only 1.22 eV in r²SCAN, the Raman strengths are rough, and in our test a gap of 1.2 eV gave ZnO the wrong strongest line. They grow fast as a gap narrows, so any error in the gap shows in them, and a laser of 2.33 eV that is near the real gap, or above it, gives other strengths, by resonance.", "Polar modes are given at their transverse frequencies, with only the Raman area that is scattered within about 15 cm⁻¹ of those. Their longitudinal and oblique waves scatter at other frequencies, up to 251 cm⁻¹, and are left out of the lines, the total and the shares.", "The remaining notes are on the crystal's structure and ground state.", "Without spin–orbit coupling, a narrow gap in r²SCAN of a compound of Sb, Te, Hg or Tl can be too wide as well as too narrow."]}, "run_times": {"this_property": ["r²SCAN DFPT Γ-point phonons, permittivity and Born charges with their ground state (12 atoms, 5×5×5 k-mesh, further k-points of its own for the field's response): 1.9 min on 16 vCPUs (Intel Xeon).", "r²SCAN DFPT Raman tensors and χ⁽²⁾ with their ground state (12 atoms, 4×4×4 k-mesh, 6×6×6 k-mesh for the density and further k-points of its own for the field's response): 7.4 min on 16 vCPUs (Intel Xeon).", "Together these used 2.5 vCPU-hours."]}}